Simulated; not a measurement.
{"formula": "YGaS3", "space_group": "Ama2", "property": "vacancy", "of": {"defect": "S vacancy", "site": ["S", "4b", 0.25, 0.39, 0.7133], "charge": 0}, "method": {"name": "r²SCAN+rVV10 supercell, relaxed in a fixed cell", "program": "dft", "known_error": "In 25 pure metals the vacancy's energy was 0.3 eV from the measured one on average and up to 1.1 eV off, and five vacancies other than O's in compounds with a gap were 0.2 to 1.1 eV too low; no alloy or metallic compound was checked, and of magnetic compounds only two oxides, whose O vacancies were 0.3 and 0.9 eV too high."}, "notes": ["It is in a supercell of 60 atoms that repeats every 11.5 Å.", "In the compound the chemical potential of S is at most its element's, and wherever it is lower, the vacancy costs less by as much.", "Only the neutral defect was calculated, though in a crystal with a gap a charged one may cost less.", "An element's sites are numbered in the order in which the structure lists them.", "The remaining notes are on the crystal's structure and ground state.", "The gap in r²SCAN+rVV10 is typically 20 to 30% too narrow, by our tests."], "values": {"formation_energy_with_its_atom_put_in_its_element_eV": 3.02, "the_same_with_no_atom_moved_eV": 3.92, "element_as": "orthorhombic S₈ (space group Fddd)", "change_of_net_moment_muB": 0.0}, "structure": {"cell": {"a": 3.861, "b": 20.722, "c": 6.328}, "sites": [["Y", "4b", 0.25, 0.1698, 0], ["Ga", "4b", 0.25, 0.3834, 0.0646], ["S", "4b", 0.25, 0.0713, 0.7063], ["S", "4b", 0.25, 0.2822, 0.2301], ["S", "4b", 0.25, 0.39, 0.7133]], "relaxed_in": "r²SCAN+rVV10", "starting_structure": "a calculated one from the Alexandria database"}, "ground_state": {"method": "r²SCAN+rVV10", "program": "dft", "energy_above_hull_meV_per_atom": 63, "magnetic_order": "none"}, "notes_on_the_results": {"notes": ["Of the sites that DFT relaxed, the cheapest is S3.", "Relaxing moves the nearest atoms: 1 Ga by 0.56 Å inwards; 2 Y by 0.03 Å outwards.", "The crystal's gap in r²SCAN+rVV10 is 2.21 eV, and the vacancy leaves no level deep in it, and no free electrons or holes. Its filled levels lie up to about 0.2 eV above the valence band, so any electrons that it frees lie there or lower.", "A learned potential (PET-OMat) gave DFT its first guesses, and found no other low minimum by pushing the atoms around this vacancy. From the undistorted crystal, DFT reached the same energy. Also relaxed: S1 from a pushed guess, 0.12 eV higher (its largest move is Ga's 0.74 Å and its highest filled level lies about 0.6 eV above the valence band); S1 from its first guess, 0.30 eV higher (its largest move is Ga's 0.27 Å and its shortest new contact is Ga–Ga at 3.33 Å); S2, 0.56 eV higher (its largest move is Ga's 0.67 Å and its highest filled level lies about 0.5 eV above the valence band)."]}, "run_times": {"this_property": ["The learned potential PET-OMat, relaxations of a supercell with a vacancy (59 atoms, 3 defect positions): 43 s on 16 vCPUs (AMD EPYC).", "r²SCAN+rVV10 relaxation in a fixed cell, 8 runs (4 k-points): from 23 s (59 atoms, 6 steps) to 45 s (59 atoms, 12 steps) on 16 vCPUs (AMD EPYC), summing to 3.9 min.", "r²SCAN+rVV10 single point, 19 runs (59 atoms): from 11 s (4 k-points) to 35 s (4 k-points, spin-polarised) on 16 vCPUs, summing to 6.7 min.", "r²SCAN+rVV10 single point, 2 runs (10 atoms): 8 s (24 k-points) and 15 s (72 k-points) on 4 vCPUs.", "Together these used 3.0 vCPU-hours.", "Its runs, timed or not, include those on the perfect crystal, but not any shared ones behind its element's energy."]}}